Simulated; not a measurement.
{"series": "On fluorinated β-Ga₂O₃(010), with 11.6 F per nm², one Ga atom takes one C₂H₅ after another", "what_changes": "their number", "about": "These values are gathered from the members' own records, and the series may have further members that aren't given here. A pair of members is compared in the methods that have both. The methods disagree on it if two put it in opposite orders, each by more than any stated margin, and it's otherwise too close to tell if one is within that margin. Signs are counted likewise. A percentage is null where the mean size is within the margin. Agreement between methods doesn't show that they're right.", "quantities": [{"quantity": "the energy to take up the last ligand from its acid, in eV", "methods_and_checks": ["A model of a step in thermal atomic layer etching. Materials and reagents are varied systematically, so this pair needn't be a known or workable etch. Each value is the energy of its equation's right side less the left, so a large positive one is a very unfavourable step. What isn't in square brackets is a gas. Each gas is the one written molecule, though some would condense or form dimers, as those of Al and Ga do strongly. Plane-wave PAW DFT, with no zero-point terms. Learned potentials proposed the structures, r²SCAN+rVV10 converged them, and any other method is a single point on those. RPBE has no dispersion term, so can put a state that dispersion binds, as it does a large adsorbed molecule, far too high. This sort missed our check against the temperatures at which chlorosilanes and TiCl₄ begin to etch fluoride powders, which tests only an order. Over 17 cases, the energy of an atom's whole removal from one flat face in r²SCAN+rVV10 put 28 of 38 like pairs (74%) in the measured order, where the mark was 75% and chance gives 50%. Those cases rest on seven slabs, and no other ligand or sort of surface was tested. With two or more ligands on the atom, one search alone can miss a far lower form. "], "members": [{"member": "1", "note": "[surface] + C₂H₆ → [Ga with 1 C₂H₅] + HF. With 1 C₂H₅, 2 of the surface's own F have gone to new sites, and that state's energy includes this, on which the methods can differ much. The whole face can rebuild to a lower form.", "r²SCAN+rVV10": 1.04, "HSE06-D3(BJ)": 0.68, "rev-vdW-DF2": 0.74, "RPBE": 0.69, "ωB97M-V": 1.0}, {"member": "2", "note": "[Ga with 1 C₂H₅] + C₂H₆ → [Ga with 2 C₂H₅] + HF. With 1 C₂H₅, 2 of the surface's own F have gone to new sites, and that state's energy includes this, on which the methods can differ much. With 2 C₂H₅, the Ga atom has moved 4.4 Å from its site, and is already partly removed. By a learned potential, the surface with 2 C₂H₅ on its Ga atom and 2 F fewer is metastable by about 1.4 eV. The whole face can rebuild to a lower form.", "r²SCAN+rVV10": 2.21, "HSE06-D3(BJ)": 1.9, "rev-vdW-DF2": 1.87, "RPBE": 1.64, "ωB97M-V": 2.11}, {"member": "3", "note": "One of its states wasn't found as a sound minimum, though it may have one."}], "agreement": {"margin": 0.03, "all methods but RPBE": {"on_each_member's_sign": {"agree": 2, "disagree": 0}, "on_each_pair's_order": {"agree": 1, "disagree": 0}}, "all methods": {"on_each_member's_sign": {"agree": 2, "disagree": 0}, "on_each_pair's_order": {"agree": 1, "disagree": 0}}, "HSE06-D3(BJ) against r²SCAN+rVV10": {"on_each_member's_sign": {"agree": 2, "disagree": 0}, "on_each_pair's_order": {"agree": 1, "disagree": 0}, "mean_difference": -0.335, "mean_absolute_difference_as_percent_of_the_mean_size": 20.6, "mean_absolute_difference_in_changes_between_members_as_percent_of_their_mean_size": 4.3}, "rev-vdW-DF2 against r²SCAN+rVV10": {"on_each_member's_sign": {"agree": 2, "disagree": 0}, "on_each_pair's_order": {"agree": 1, "disagree": 0}, "mean_difference": -0.32, "mean_absolute_difference_as_percent_of_the_mean_size": 19.7, "mean_absolute_difference_in_changes_between_members_as_percent_of_their_mean_size": 3.4}, "ωB97M-V against r²SCAN+rVV10": {"on_each_member's_sign": {"agree": 2, "disagree": 0}, "on_each_pair's_order": {"agree": 1, "disagree": 0}, "mean_difference": -0.07, "mean_absolute_difference_as_percent_of_the_mean_size": 4.3, "mean_absolute_difference_in_changes_between_members_as_percent_of_their_mean_size": 5.1}, "RPBE against r²SCAN+rVV10": {"on_each_member's_sign": {"agree": 2, "disagree": 0}, "on_each_pair's_order": {"agree": 1, "disagree": 0}, "mean_difference": -0.46, "mean_absolute_difference_as_percent_of_the_mean_size": 28.3, "mean_absolute_difference_in_changes_between_members_as_percent_of_their_mean_size": 18.8}}}, {"quantity": "the energy for the atom to leave with its ligands, in eV", "methods_and_checks": ["A model of a step in thermal atomic layer etching. Materials and reagents are varied systematically, so this pair needn't be a known or workable etch. Each value is the energy of its equation's right side less the left, so a large positive one is a very unfavourable step. What isn't in square brackets is a gas. Each gas is the one written molecule, though some would condense or form dimers, as those of Al and Ga do strongly. Plane-wave PAW DFT, with no zero-point terms. Learned potentials proposed the structures, r²SCAN+rVV10 converged them, and any other method is a single point on those. RPBE has no dispersion term, so can put a state that dispersion binds, as it does a large adsorbed molecule, far too high. This sort missed our check against the temperatures at which chlorosilanes and TiCl₄ begin to etch fluoride powders, which tests only an order. Over 17 cases, the energy of an atom's whole removal from one flat face in r²SCAN+rVV10 put 28 of 38 like pairs (74%) in the measured order, where the mark was 75% and chance gives 50%. Those cases rest on seven slabs, and no other ligand or sort of surface was tested. With two or more ligands on the atom, one search alone can miss a far lower form. "], "members": [{"member": "1", "note": "[Ga with 1 C₂H₅] → [vacancy] + GaF₂(C₂H₅). With 1 C₂H₅, 2 of the surface's own F have gone to new sites, and that state's energy includes this, on which the methods can differ much. In r²SCAN+rVV10 the vacancy can heal by 1.2 eV. The whole face can rebuild to a lower form.", "r²SCAN+rVV10": 4.52, "HSE06-D3(BJ)": 4.17, "rev-vdW-DF2": 3.74, "RPBE": 2.08, "ωB97M-V": 4.44}, {"member": "2", "note": "[Ga with 2 C₂H₅] → [vacancy] + GaF(C₂H₅)₂. With 2 C₂H₅, the Ga atom has moved 4.4 Å from its site, and is already partly removed. By a learned potential, the surface with 2 C₂H₅ on its Ga atom and 2 F fewer is metastable by about 1.4 eV. In r²SCAN+rVV10 the vacancy can heal by 1.2 eV. The whole face can rebuild to a lower form.", "r²SCAN+rVV10": 3.47, "HSE06-D3(BJ)": 3.32, "rev-vdW-DF2": 2.96, "RPBE": 1.57, "ωB97M-V": 3.42}, {"member": "3", "note": "One of its states wasn't found as a sound minimum, though it may have one."}], "agreement": {"margin": 0.03, "all methods but RPBE": {"on_each_member's_sign": {"agree": 2, "disagree": 0}, "on_each_pair's_order": {"agree": 1, "disagree": 0}}, "all methods": {"on_each_member's_sign": {"agree": 2, "disagree": 0}, "on_each_pair's_order": {"agree": 1, "disagree": 0}}, "HSE06-D3(BJ) against r²SCAN+rVV10": {"on_each_member's_sign": {"agree": 2, "disagree": 0}, "on_each_pair's_order": {"agree": 1, "disagree": 0}, "mean_difference": -0.25, "mean_absolute_difference_as_percent_of_the_mean_size": 6.3, "mean_absolute_difference_in_changes_between_members_as_percent_of_their_mean_size": 19.0}, "rev-vdW-DF2 against r²SCAN+rVV10": {"on_each_member's_sign": {"agree": 2, "disagree": 0}, "on_each_pair's_order": {"agree": 1, "disagree": 0}, "mean_difference": -0.645, "mean_absolute_difference_as_percent_of_the_mean_size": 16.1, "mean_absolute_difference_in_changes_between_members_as_percent_of_their_mean_size": 25.7}, "ωB97M-V against r²SCAN+rVV10": {"on_each_member's_sign": {"agree": 2, "disagree": 0}, "on_each_pair's_order": {"agree": 1, "disagree": 0}, "mean_difference": -0.065, "mean_absolute_difference_as_percent_of_the_mean_size": 1.6, "mean_absolute_difference_in_changes_between_members_as_percent_of_their_mean_size": 2.9}, "RPBE against r²SCAN+rVV10": {"on_each_member's_sign": {"agree": 2, "disagree": 0}, "on_each_pair's_order": {"agree": 1, "disagree": 0}, "mean_difference": -2.17, "mean_absolute_difference_as_percent_of_the_mean_size": 54.3, "mean_absolute_difference_in_changes_between_members_as_percent_of_their_mean_size": 51.4}}}, {"quantity": "the energy of the whole removal from this site, in eV", "methods_and_checks": ["A model of a step in thermal atomic layer etching. Materials and reagents are varied systematically, so this pair needn't be a known or workable etch. Each value is the energy of its equation's right side less the left, so a large positive one is a very unfavourable step. What isn't in square brackets is a gas. Each gas is the one written molecule, though some would condense or form dimers, as those of Al and Ga do strongly. Plane-wave PAW DFT, with no zero-point terms. Learned potentials proposed the structures, r²SCAN+rVV10 converged them, and any other method is a single point on those. RPBE has no dispersion term, so can put a state that dispersion binds, as it does a large adsorbed molecule, far too high. This sort missed our check against the temperatures at which chlorosilanes and TiCl₄ begin to etch fluoride powders, which tests only an order. Over 17 cases, the energy of an atom's whole removal from one flat face in r²SCAN+rVV10 put 28 of 38 like pairs (74%) in the measured order, where the mark was 75% and chance gives 50%. Those cases rest on seven slabs, and no other ligand or sort of surface was tested. With two or more ligands on the atom, one search alone can miss a far lower form. "], "members": [{"member": "1", "note": "[surface] + C₂H₆ → [vacancy] + GaF₂(C₂H₅) + HF. In r²SCAN+rVV10 the vacancy can heal by 1.2 eV. The whole face can rebuild to a lower form.", "r²SCAN+rVV10": 5.56, "HSE06-D3(BJ)": 4.85, "rev-vdW-DF2": 4.48, "RPBE": 2.76, "ωB97M-V": 5.44}, {"member": "2", "note": "[surface] + 2 C₂H₆ → [vacancy] + GaF(C₂H₅)₂ + 2 HF. In r²SCAN+rVV10 the vacancy can heal by 1.2 eV. The whole face can rebuild to a lower form.", "r²SCAN+rVV10": 6.72, "HSE06-D3(BJ)": 5.9, "rev-vdW-DF2": 5.57, "RPBE": 3.9, "ωB97M-V": 6.53}, {"member": "3", "note": "[surface] + 3 C₂H₆ → [vacancy] + Ga(C₂H₅)₃ + 3 HF. In r²SCAN+rVV10 the vacancy can heal by 1.2 eV. The whole face can rebuild to a lower form.", "r²SCAN+rVV10": 8.17, "HSE06-D3(BJ)": 7.24, "rev-vdW-DF2": 6.97, "RPBE": 5.37, "ωB97M-V": 7.9}], "agreement": {"margin": 0.03, "all methods but RPBE": {"on_each_member's_sign": {"agree": 3, "disagree": 0}, "on_each_pair's_order": {"agree": 3, "disagree": 0}}, "all methods": {"on_each_member's_sign": {"agree": 3, "disagree": 0}, "on_each_pair's_order": {"agree": 3, "disagree": 0}}, "HSE06-D3(BJ) against r²SCAN+rVV10": {"on_each_member's_sign": {"agree": 3, "disagree": 0}, "on_each_pair's_order": {"agree": 3, "disagree": 0}, "mean_difference": -0.82, "mean_absolute_difference_as_percent_of_the_mean_size": 12.0, "mean_absolute_difference_in_changes_between_members_as_percent_of_their_mean_size": 8.4}, "rev-vdW-DF2 against r²SCAN+rVV10": {"on_each_member's_sign": {"agree": 3, "disagree": 0}, "on_each_pair's_order": {"agree": 3, "disagree": 0}, "mean_difference": -1.14, "mean_absolute_difference_as_percent_of_the_mean_size": 16.8, "mean_absolute_difference_in_changes_between_members_as_percent_of_their_mean_size": 4.6}, "ωB97M-V against r²SCAN+rVV10": {"on_each_member's_sign": {"agree": 3, "disagree": 0}, "on_each_pair's_order": {"agree": 3, "disagree": 0}, "mean_difference": -0.193, "mean_absolute_difference_as_percent_of_the_mean_size": 2.8, "mean_absolute_difference_in_changes_between_members_as_percent_of_their_mean_size": 5.7}, "RPBE against r²SCAN+rVV10": {"on_each_member's_sign": {"agree": 3, "disagree": 0}, "on_each_pair's_order": {"agree": 3, "disagree": 0}, "mean_difference": -2.81, "mean_absolute_difference_as_percent_of_the_mean_size": 41.2, "mean_absolute_difference_in_changes_between_members_as_percent_of_their_mean_size": 0.8}}}, {"quantity": "the energy to take up the last ligand from another reagent, in eV", "methods_and_checks": ["A model of a step in thermal atomic layer etching. Materials and reagents are varied systematically, so this pair needn't be a known or workable etch. Each value is the energy of its equation's right side less the left, so a large positive one is a very unfavourable step. What isn't in square brackets is a gas. Each gas is the one written molecule, though some would condense or form dimers, as those of Al and Ga do strongly. Plane-wave PAW DFT, with no zero-point terms. Learned potentials proposed the structures, r²SCAN+rVV10 converged them, and any other method is a single point on those. RPBE has no dispersion term, so can put a state that dispersion binds, as it does a large adsorbed molecule, far too high. This sort missed our check against the temperatures at which chlorosilanes and TiCl₄ begin to etch fluoride powders, which tests only an order. Over 17 cases, the energy of an atom's whole removal from one flat face in r²SCAN+rVV10 put 28 of 38 like pairs (74%) in the measured order, where the mark was 75% and chance gives 50%. Those cases rest on seven slabs, and no other ligand or sort of surface was tested. With two or more ligands on the atom, one search alone can miss a far lower form. "], "members": [{"member": "1", "note": "[surface] + Zn(C₂H₅)₂ → [Ga with 1 C₂H₅] + ZnF(C₂H₅). With 1 C₂H₅, 2 of the surface's own F have gone to new sites, and that state's energy includes this, on which the methods can differ much. The whole face can rebuild to a lower form.", "r²SCAN+rVV10": -0.28, "HSE06-D3(BJ)": -0.53, "rev-vdW-DF2": -0.53, "RPBE": -0.6, "ωB97M-V": -0.26}, {"member": "2", "note": "[Ga with 1 C₂H₅] + Zn(C₂H₅)₂ → [Ga with 2 C₂H₅] + ZnF(C₂H₅). With 1 C₂H₅, 2 of the surface's own F have gone to new sites, and that state's energy includes this, on which the methods can differ much. With 2 C₂H₅, the Ga atom has moved 4.4 Å from its site, and is already partly removed. By a learned potential, the surface with 2 C₂H₅ on its Ga atom and 2 F fewer is metastable by about 1.4 eV. The whole face can rebuild to a lower form.", "r²SCAN+rVV10": 0.89, "HSE06-D3(BJ)": 0.69, "rev-vdW-DF2": 0.6, "RPBE": 0.36, "ωB97M-V": 0.85}, {"member": "3", "note": "One of its states wasn't found as a sound minimum, though it may have one."}], "agreement": {"margin": 0.03, "all methods but RPBE": {"on_each_member's_sign": {"agree": 2, "disagree": 0}, "on_each_pair's_order": {"agree": 1, "disagree": 0}}, "all methods": {"on_each_member's_sign": {"agree": 2, "disagree": 0}, "on_each_pair's_order": {"agree": 1, "disagree": 0}}, "HSE06-D3(BJ) against r²SCAN+rVV10": {"on_each_member's_sign": {"agree": 2, "disagree": 0}, "on_each_pair's_order": {"agree": 1, "disagree": 0}, "mean_difference": -0.225, "mean_absolute_difference_as_percent_of_the_mean_size": 38.5, "mean_absolute_difference_in_changes_between_members_as_percent_of_their_mean_size": 4.3}, "rev-vdW-DF2 against r²SCAN+rVV10": {"on_each_member's_sign": {"agree": 2, "disagree": 0}, "on_each_pair's_order": {"agree": 1, "disagree": 0}, "mean_difference": -0.27, "mean_absolute_difference_as_percent_of_the_mean_size": 46.2, "mean_absolute_difference_in_changes_between_members_as_percent_of_their_mean_size": 3.4}, "ωB97M-V against r²SCAN+rVV10": {"on_each_member's_sign": {"agree": 2, "disagree": 0}, "on_each_pair's_order": {"agree": 1, "disagree": 0}, "mean_difference": -0.01, "mean_absolute_difference_as_percent_of_the_mean_size": 5.1, "mean_absolute_difference_in_changes_between_members_as_percent_of_their_mean_size": 5.1}, "RPBE against r²SCAN+rVV10": {"on_each_member's_sign": {"agree": 2, "disagree": 0}, "on_each_pair's_order": {"agree": 1, "disagree": 0}, "mean_difference": -0.425, "mean_absolute_difference_as_percent_of_the_mean_size": 72.6, "mean_absolute_difference_in_changes_between_members_as_percent_of_their_mean_size": 17.9}}}, {"quantity": "the energy of the whole removal from this site by that reagent, in eV", "methods_and_checks": ["A model of a step in thermal atomic layer etching. Materials and reagents are varied systematically, so this pair needn't be a known or workable etch. Each value is the energy of its equation's right side less the left, so a large positive one is a very unfavourable step. What isn't in square brackets is a gas. Each gas is the one written molecule, though some would condense or form dimers, as those of Al and Ga do strongly. Plane-wave PAW DFT, with no zero-point terms. Learned potentials proposed the structures, r²SCAN+rVV10 converged them, and any other method is a single point on those. RPBE has no dispersion term, so can put a state that dispersion binds, as it does a large adsorbed molecule, far too high. This sort missed our check against the temperatures at which chlorosilanes and TiCl₄ begin to etch fluoride powders, which tests only an order. Over 17 cases, the energy of an atom's whole removal from one flat face in r²SCAN+rVV10 put 28 of 38 like pairs (74%) in the measured order, where the mark was 75% and chance gives 50%. Those cases rest on seven slabs, and no other ligand or sort of surface was tested. With two or more ligands on the atom, one search alone can miss a far lower form. "], "members": [{"member": "1", "note": "[surface] + Zn(C₂H₅)₂ → [vacancy] + GaF₂(C₂H₅) + ZnF(C₂H₅). In r²SCAN+rVV10 the vacancy can heal by 1.2 eV. The whole face can rebuild to a lower form.", "r²SCAN+rVV10": 4.24, "HSE06-D3(BJ)": 3.64, "rev-vdW-DF2": 3.21, "RPBE": 1.48, "ωB97M-V": 4.18}, {"member": "2", "note": "[surface] + 2 Zn(C₂H₅)₂ → [vacancy] + GaF(C₂H₅)₂ + 2 ZnF(C₂H₅). In r²SCAN+rVV10 the vacancy can heal by 1.2 eV. The whole face can rebuild to a lower form.", "r²SCAN+rVV10": 4.09, "HSE06-D3(BJ)": 3.47, "rev-vdW-DF2": 3.03, "RPBE": 1.34, "ωB97M-V": 4.01}, {"member": "3", "note": "[surface] + 3 Zn(C₂H₅)₂ → [vacancy] + Ga(C₂H₅)₃ + 3 ZnF(C₂H₅). In r²SCAN+rVV10 the vacancy can heal by 1.2 eV. The whole face can rebuild to a lower form.", "r²SCAN+rVV10": 4.22, "HSE06-D3(BJ)": 3.59, "rev-vdW-DF2": 3.17, "RPBE": 1.52, "ωB97M-V": 4.12}], "agreement": {"margin": 0.03, "all methods but RPBE": {"on_each_member's_sign": {"agree": 3, "disagree": 0}, "on_each_pair's_order": {"agree": 2, "disagree": 0, "too_close_to_tell": 1}}, "all methods": {"on_each_member's_sign": {"agree": 3, "disagree": 0}, "on_each_pair's_order": {"agree": 2, "disagree": 1}}, "HSE06-D3(BJ) against r²SCAN+rVV10": {"on_each_member's_sign": {"agree": 3, "disagree": 0}, "on_each_pair's_order": {"agree": 2, "disagree": 0, "too_close_to_tell": 1}, "mean_difference": -0.617, "mean_absolute_difference_as_percent_of_the_mean_size": 14.7, "mean_absolute_difference_in_changes_between_members_as_percent_of_their_mean_size": 20.0}, "rev-vdW-DF2 against r²SCAN+rVV10": {"on_each_member's_sign": {"agree": 3, "disagree": 0}, "on_each_pair's_order": {"agree": 2, "disagree": 0, "too_close_to_tell": 1}, "mean_difference": -1.05, "mean_absolute_difference_as_percent_of_the_mean_size": 25.0, "mean_absolute_difference_in_changes_between_members_as_percent_of_their_mean_size": 20.0}, "ωB97M-V against r²SCAN+rVV10": {"on_each_member's_sign": {"agree": 3, "disagree": 0}, "on_each_pair's_order": {"agree": 2, "disagree": 0, "too_close_to_tell": 1}, "mean_difference": -0.08, "mean_absolute_difference_as_percent_of_the_mean_size": 1.9, "mean_absolute_difference_in_changes_between_members_as_percent_of_their_mean_size": 26.7}, "RPBE against r²SCAN+rVV10": {"on_each_member's_sign": {"agree": 3, "disagree": 0}, "on_each_pair's_order": {"agree": 2, "disagree": 0, "too_close_to_tell": 1}, "mean_difference": -2.74, "mean_absolute_difference_as_percent_of_the_mean_size": 65.4, "mean_absolute_difference_in_changes_between_members_as_percent_of_their_mean_size": 40.0}}}]}